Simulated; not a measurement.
{"property": "adsorption energy", "adsorbate": "SiH3(NSi2H6)", "adsorbate_name": "trisilylamine", "adsorbate_formula": "H9NSi3", "surface": "bare TiN(100)", "series": ["Adsorption of the monoaminosilanes on bare TiN(100), changing the amino group", "Adsorption of SiH3(NSi2H6) on the metals, nitrides and oxides that meet in selective deposition, changing the surface"], "definition": "The energy of the slab with one adsorbate, less those of the relaxed clean slab and the free adsorbate, so that a negative one means binding. It has no zero-point, thermal or spin–orbit term.", "method": "Plane-wave PAW DFT, with a dipole correction and Gaussian smearing of 0.2 eV, extrapolated to none. r²SCAN+rVV10 relaxed the slabs at a cutoff of 570 eV with a shifted 2×2 mesh, and their energies are single points with a Γ-centred 3×3 mesh. rev-vdW-DF2 and vdW-DF2 each relaxed the lowest structure and its references again, with no search of its own (so a looser form may be lower in it) and with the slab scaled to its own lattice, at 510 eV (570 for vdW-DF2). The free adsorbate is in a box, at Γ with 0.01 eV of smearing, relaxed from a conformer that the learned potential OrbMol chose. The DFT code's cutoffs are the middle of a smooth edge, and its single points have its search for lower electronic states. The slab's runs have no spin.", "slab": "The slab was cut from the bulk crystal, with 4 atomic layers. The lowest 2 are held at the bulk's places. Its cell has 52 Ti and 52 N, and one adsorbate on one side, which is 0.86 per nm².", "search": "The learned potential PET-MAD with D3 and another learned potential proposed poses from 240 starts and 48 further moves. DFT took a few steps in 11 trials, and went on to relax 5. The search was for the whole molecule, and didn't look for its reactions, whose products may lie much lower. Starts were put in contact, so a barrier may lie between the gas and a structure here.", "known_errors": "Against 5 measured energies of small molecules on RuO₂, IrO₂ and TiN, r²SCAN+rVV10 failed our check. It missed them by 0.47 eV on average (41% of their mean), mostly binding too strongly. The other methods' errors in the energies were 31% in rev-vdW-DF2, 17% in vdW-DF2 and 36% in RPBE. None of those adsorbates had Si. Against the RPA on its own structures, on Cu, Ru, Mo and TiN, r²SCAN+rVV10 bound molecules more strongly by 0.42 eV on average (44%, in 38 cases), and atoms and radicals by 0.45 eV (12%, in 17). rev-vdW-DF2 did so by 21% and 13%. In 70 random cases, two searches that were at least as thorough as this one differed by over 0.05 eV in five (by up to 1.2 eV, or about 50%), and in a sixth only one of them found a minimum with the molecule whole. So a lower structure is missed in a few per cent or more. In 25 cases, 1.3 to 2 times the area moved the energy by 0.02 eV on average (1%), and 0.19 at most. On ten metallic faces two more held layers moved CO's and O's energies by 0.06 eV on average (2%), and by 0.13 at most. ", "adsorption_energy_eV": {"r²SCAN+rVV10": -1.9, "rev-vdW-DF2": -1.57, "vdW-DF2": -0.71}, "agreement": "The 3 functionals agree on the sign. They span 1.19 eV, or 63% of r²SCAN+rVV10's value.", "lower_product_from_another_start": {"about": "So in r²SCAN+rVV10 the whole adsorbate is at best metastable. The barrier to this wasn't calculated and may be high, and other products may lie lower.", "binding": "Its N is bonded to 1 Ti of the surface; 2 of its Si are each bonded to 1 N of the surface; 4 of its H are each bonded to 1 Ti of the surface. It has rearranged. Within the adsorbate 1 Si–H bond opened and 1 Si–H bond formed.", "energy_from_the_same_zero_eV": {"r²SCAN+rVV10": -2.49, "rev-vdW-DF2": -2.06, "vdW-DF2": -0.87}}, "log10_of_the_desorption_rate_per_s": {"about": "Only an estimate, which takes the binding energy for the barrier. Its prefactor of 1e16 per second is assumed, and could be off by two or three powers of ten. Each 0.1 eV of error in the energy is about another, and r²SCAN+rVV10 mostly binds too strongly, so the true rate is probably higher, and may lie outside the range. A reaction may come first.", "150 °C": {"r²SCAN+rVV10": -7, "range_over_the_functionals": [-7, 8]}, "300 °C": {"r²SCAN+rVV10": -1, "range_over_the_functionals": [-1, 10]}}, "in_r²SCAN+rVV10": {"geometry": {"about": "A bond here is a distance within 0.4 Å of the sum of two covalent radii, or 0.3 Å with H.", "binding": "1 of its Si is bonded to 1 N of the surface; 2 of its H are each bonded to 1 Ti of the surface; its N is bonded to 1 Ti of the surface.", "bonds_to_the_surface": {"adsorbate Si (which had bonds to 3 H and 1 N) to surface N (which had bonds to 5 Ti)": {"ang": [1.75], "bond_index_ICOBI": [0.77]}, "adsorbate H (which had bonds to 1 Si) to surface Ti (which had 5 N among its neighbours)": {"ang": [1.98, 1.99], "bond_index_ICOBI": [0.2, 0.2]}, "adsorbate N (which had bonds to 3 Si) to surface Ti (which had 5 N among its neighbours)": {"ang": [2.42], "bond_index_ICOBI": [0.21]}}, "height_of_its_lowest_Si_over_the_outermost_N_and_Ti_ang": 1.84, "its_most_changed_bonds_free_and_adsorbed_ang": {"Si–H": [[1.484, 1.625], [1.484, 1.625], [1.484, 1.504], [1.484, 1.504]], "Si–N": [[1.733, 1.827], [1.733, 1.768], [1.733, 1.768]]}, "angles_free_and_adsorbed_deg": {"at its bonded N": [[120.0, 120.0, 120.0], [113.6, 120.9, 120.9]]}, "largest_move_in_the_slab_but_for_H_ang": {"Ti": 0.12}, "shortest_distance_to_its_periodic_images_ang": 5.56}, "parts_of_the_energy_eV": {"straining_the_slab": 0.4, "straining_the_adsorbate": 2.67, "between_its_periodic_images_without_the_slab": 0.0, "joining_the_two_in_those_shapes": -4.97}, "rVV10's_term_within_the_whole_eV": -0.65, "bader_charges_e": {"net_on_the_adsorbate's_atoms": 0.04, "at_its_closest_bonds_before_and_after": {"adsorbate Si (which had bonds to 3 H and 1 N)": [2.91, 2.97], "surface N (which had bonds to 5 Ti)": [-1.78, -2.09], "adsorbate H (which had bonds to 1 Si)": [-0.7, -0.7], "adsorbate N (which had bonds to 3 Si)": [-2.41, -2.35]}}, "dipole_of_the_free_adsorbate_debye": 0.01, "work_function_clean_and_covered_eV": [2.78, 3.04], "d_band_centre_of_the_clean_site_from_the_fermi_level_eV": {"Ti": 0.83}, "other_relaxed_structures": [{"binding": "1 of its Si is bonded to 1 N of the surface; its N is bonded to 1 Ti of the surface; 3 of its H are each bonded to 1 Ti of the surface.", "closest_bonds": ["adsorbate Si (which had bonds to 3 H and 1 N) to surface N (which had bonds to 5 Ti), 1.75 Å", "adsorbate N (which had bonds to 3 Si) to surface Ti (which had 5 N among its neighbours), 2.25 Å"], "energy_from_the_same_zero_eV": -1.87}, {"binding": "Its N is bonded to 1 Ti of the surface; 1 of its H is bonded to 1 Ti of the surface.", "closest_bonds": ["adsorbate N (which had bonds to 3 Si) to surface Ti (which had 5 N among its neighbours), 2.44 Å", "adsorbate H (which had bonds to 1 Si) to surface Ti (which had 5 N among its neighbours), 2.10 Å"], "energy_from_the_same_zero_eV": -1.27}], "structure": {"about": "In Å, from the slab's nearest atom, with z along the outward normal.", "cell_ang": [[10.77, 0.0, 0.0], [0.0, 10.77, 0.0], [0.0, 0.0, 27.0]], "adsorbate": ["Si 0.03 -0.16 1.74", "H -1.56 -0.46 1.78", "H 1.62 0.17 1.78", "H -0.20 1.01 2.65", "Si 1.98 -2.37 2.79", "N 0.38 -1.89 2.23", "Si -0.92 -2.95 2.80", "H 3.00 -1.31 2.75", "H 1.84 -2.84 4.20", "H 2.50 -3.59 2.07", "H -2.27 -2.36 2.74", "H -0.92 -4.27 2.08", "H -0.63 -3.31 4.21"], "nearest_atoms_of_the_slab": ["N 0.00 0.00 0.00", "Ti 2.17 0.41 -0.11", "Ti -2.16 -0.44 -0.11", "Ti 2.92 -3.75 -0.15", "Ti -1.25 -4.59 -0.15", "Ti 0.43 -2.20 -0.16", "N 2.49 -1.68 -0.06", "N 0.84 -4.18 -0.05", "N -1.66 -2.51 -0.06", "N -2.48 1.66 -0.03", "N 1.66 2.48 -0.03", "Ti -0.42 2.17 -0.18", "N -0.83 -6.63 -0.02", "N 4.16 0.82 -0.01", "N -4.15 -0.85 -0.01", "N 3.33 -5.82 -0.03", "N 4.98 -3.33 -0.03", "N -3.32 -4.99 -0.03", "Ti -3.73 -2.93 -0.18", "Ti 4.59 -1.26 -0.18", "Ti 1.26 -6.21 -0.19"]}}, "as_the_other_functionals_relaxed_it": {"rev-vdW-DF2": {"lattice_longer_by_percent": 0.1, "bond_from_its_Si_to_N_ang": 1.77}, "vdW-DF2": {"lattice_longer_by_percent": 2.5, "bond_from_its_Si_to_N_ang": 1.78}}, "orbital_levels_from_the_vacuum_eV": {"about": "An empty level within 1.2 eV of the vacuum is left out.", "r²SCAN+rVV10": {"free_adsorbate": {"highest_filled": -6.68}}}, "runs_below": "They are those on the slab with its adsorbate, and any that ran out of memory. The references' had like inputs, and are left out with their warnings. The first steps were stopped after six on purpose, which the DFT code can call a failure.", "run_times": ["relaxations with a learned potential, and not DFT (117 atoms): 24 s on one shared H100.", "search for poses with the learned potential PET-MAD-S 1.6.0 and D3 (117 atoms): 1,336 s on 16 vCPUs (AMD EPYC).", "r²SCAN+rVV10 first steps from several poses in the DFT code, 4 runs (117 atoms): 288 to 740 s each on 8 vCPUs (AMD EPYC).", "r²SCAN+rVV10 relaxation, 2 runs (117 atoms): 177 to 338 s each on 8 vCPUs (AMD EPYC).", "r²SCAN+rVV10 single point, 4 runs (117 atoms): 381 to 584 s each on 16 vCPUs (AMD EPYC).", "run in the DFT code that needed more memory: 362 s on 8 vCPUs (AMD EPYC).", "rev-vdW-DF2 relaxation, 2 runs (117 atoms): 113 to 200 s each on 8 vCPUs (AMD EPYC, Intel Xeon).", "rev-vdW-DF2 single point, 2 runs (117 atoms): 79 to 91 s each on 16 vCPUs (AMD EPYC).", "vdW-DF2 relaxation, 2 runs (117 atoms): 207 to 325 s each on 8 vCPUs (AMD EPYC).", "vdW-DF2 single point, 2 runs (117 atoms): 97 to 131 s each on 16 vCPUs (AMD EPYC)."]}